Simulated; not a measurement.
{"film": "organosilicate glass (SiCOH) with two methyl groups to three Si", "guest": "Ga", "method": "Plane-wave PAW DFT in our DFT code, at Γ, in fixed periodic cells with one added atom of the guest. Many starts were proposed by a learned potential, and r²SCAN found every structure here, with a cutoff of 330 eV, coarse grids and a held total spin. Energies are single points at those structures, with a free spin and the program's search for lower electronic states, in r²SCAN, r²SCAN+rVV10 and PBEsol at 570 eV, and in HSE06 and DD-PBE0 at 510 eV. (The cutoffs are smooth, and the program's warnings quote their upper ends, 10% higher.) Another method may prefer another site, spin or path than r²SCAN's. DD-PBE0 is PBE0 with 1/ε∞ of exact exchange, here 0.48. A full shell with a wide gap was tested for a magnetic state only in r²SCAN. There is no spin–orbit coupling, and no thermal or zero-point term. A cell's highest filled and lowest empty Kohn–Sham levels are given where they lie at the guest, shifted for its images, which can put them outside the gap.", "cells": "The film is modelled by 5 periodic cells, with no surface, which were chosen from 12 for a low energy and a wide gap. Each was built from chosen groups, with no dangling bond, by Wooten, Winer and Weaire's bond switching on our own rough springs, at a chosen 1.45 g/cm³, so its chemistry is assumed, and a deposited film has more defects. The learned potential PET-MAD-S 1.6 then relaxed each, with or without a brief anneal, and kept whichever of 50 or more local disturbances lowered it, and r²SCAN+rVV10 relaxed it to zero stress. This record uses 4 of them.", "check_against_measurements": "We found no measured energy of solution or charge level to check these against. Ten ions' bonds in silica, two silicate glasses and As₂Se₃ were a mean of 3.7% from those in X-ray absorption, and mostly too long, which missed our mark of 3%. The measured ions have compensating charges nearby, which these lack, and six are in a glass of another composition.", "known_errors": "Cells scatter by a median 0.14 eV, and in 10 trials another seed's first search moved the stablest energy by a mean of 0.15 eV (each about 6% of a typical one), and at worst by 0.65 eV. In cells four times as large, 9 energies at charge +1 moved by a mean of 0.02 eV (about 1%), 16 at +2 by 0.10 eV (2%), and 10 at higher charges by 0.25 eV (5%), and at worst by 0.53 eV. About a tenth of charged sites have a potential that is centred away from the guest, and can be further off. VASP's r²SCAN, at the same structures, differed from 21 energies of solution by a mean of 0.04 eV (1.5%). A search twice as hard found a site over 0.1 eV lower for 16 of 81 charges, and ended that much higher for 3. Real films have rarer and deeper sites, and other defects, than a few small cells do, and their density may differ.", "film_alone": {"atoms_in_a_cell": {"Si": 27, "C": 18, "O": 45, "H": 54}, "density_g_per_cm3": 1.6, "r²SCAN_permittivity_at_Γ_as_a_median_of_three_cells": {"static": 3.08, "optical": 2.09}, "gap_at_Γ_eV": {"r²SCAN": 6.3, "r²SCAN+rVV10": 6.16, "PBEsol": 5.66, "HSE06": 7.13, "DD-PBE0": 9.95}}, "definitions": "An energy of solution is that of moving one atom from its own crystal (orthorhombic (α) Ga, relaxed in each semilocal method on a dense mesh), or from the vacuum, to the lowest site found in a cell. Any electrons go to or from the middle of that method's gap. A real contact sets another Fermi level, and each eV higher adds the charge × 1 eV, so a negative energy needn't mean that the metal dissolves. A charge is the whole cell's, and needn't be the guest's oxidation state. Its images are corrected by Kumagai and Oba's scheme. Charges from 0 to +2 were tried. A learned potential relaxed over 100 starts in a cell, in its voids and its bonds, and at each charge r²SCAN relaxed the lowest few and some others. The guest replaces no atom, so a slow reaction with the film could end lower. A charge has values only if r²SCAN leaves no loose electron, hole or spin in the film in at least half of the cells, though the film's own bonds may take up or give a pair of electrons. A level under 0 or over the gap lies in a band. Two of the film's atoms count as bonded up to 0.33 Å over their covalent radii's sum, unless both are Si, Ge, B or P and they share two or more N, O or C neighbours. A bond is listed as broken or made only if their distance also changes by over 0.5 Å, and a metal's contacts with metals, Si or Ge aren't listed.", "stablest_charge_at_mid-gap": {"r²SCAN": "+1", "r²SCAN+rVV10": "+1", "PBEsol": "+1", "HSE06": "+1", "DD-PBE0": "+1"}, "its_mean_energy_of_solution_eV": {"from_its_crystal": {"r²SCAN": 1.4, "r²SCAN+rVV10": 1.26, "PBEsol": 1.35}, "from_the_free_atom": {"r²SCAN": -1.44, "r²SCAN+rVV10": -1.77, "PBEsol": -1.72, "HSE06": -1.56, "DD-PBE0": -1.8}}, "references'_moments_μB": {"the_free_atom": 1.0}, "mean_charge_levels_over_the_valence_edge_eV": {"r²SCAN": {"+2/+1": -0.31, "+1/0": 4.34}, "r²SCAN+rVV10": {"+2/+1": -0.29, "+1/0": 4.35}, "PBEsol": {"+2/+1": -0.52, "+1/0": 4.22}, "HSE06": {"+2/+1": 0.22, "+1/0": 5.05}, "DD-PBE0": {"+2/+1": 2.01, "+1/0": 6.74}}, "methods_agree_on": {"the_stablest_charge": true, "the_sign_from_its_crystal": true, "the_sign_from_the_free_atom": true}, "by_charge": {"0": {"mean_from_its_crystal_eV": {"r²SCAN": 2.59, "r²SCAN+rVV10": 2.54, "PBEsol": 2.74}, "mean_from_the_free_atom_eV": {"r²SCAN": -0.25, "r²SCAN+rVV10": -0.49, "PBEsol": -0.32, "HSE06": -0.07, "DD-PBE0": -0.04}, "r²SCAN_lowest_sites": {"cell 1": {"from_its_crystal_eV": 2.63, "film's_bonds_changed": "none", "neighbours_Å": "none (the nearest is O at 2.75)", "guest's_Bader_charge_e": 0.12, "cell's_moment_μB": 1.0, "guest's_Hirshfeld_moment_μB": 0.66, "highest_filled_level": {"over_the_film's_valence_edge_eV": 4.8, "share_on_the_guest": 0.57}, "lowest_empty_level": {"over_the_film's_valence_edge_eV": 5.84, "share_on_the_guest": 0.51}, "atoms_within_3.6_Å_of_the_guest_xyz": "O 0.24 2.67 0.58; O 2.89 0.14 -0.28; H -2.45 -1.15 -1.11; H 1.19 -2.01 -1.79; H 1.76 -2.10 1.23; H -2.50 -0.04 2.04; H 0.64 0.75 3.07; H -2.26 2.05 -1.55; H -0.70 2.67 -2.09; H -3.20 -1.42 0.46; Si 3.01 -0.33 -1.85; Si 1.31 2.75 1.81; C -3.04 -1.86 -0.52"}, "cell 2": {"from_its_crystal_eV": 2.51, "film's_bonds_changed": "none", "neighbours_Å": "none (the nearest is H at 2.90)", "guest's_Bader_charge_e": 0.12, "cell's_moment_μB": 1.0, "guest's_Hirshfeld_moment_μB": 0.71, "highest_filled_level": {"over_the_film's_valence_edge_eV": 5.05, "share_on_the_guest": 0.66}, "lowest_empty_level": {"over_the_film's_valence_edge_eV": 6.16, "share_on_the_guest": 0.58}, "atoms_within_3.6_Å_of_the_guest_xyz": "H -1.40 -1.35 -2.15; O 0.80 0.65 2.72; O -1.80 2.41 -0.11; H 0.20 -1.88 -2.64; O 2.04 -1.50 2.04; H -1.13 -3.18 0.52; C -0.80 -1.66 -3.01; O -0.41 2.83 2.11"}, "cell 3": {"from_its_crystal_eV": 2.59, "film's_bonds_changed": "none", "neighbours_Å": "none (the nearest is O at 2.71)", "guest's_Bader_charge_e": 0.11, "cell's_moment_μB": 1.0, "guest's_Hirshfeld_moment_μB": 0.69, "highest_filled_level": {"over_the_film's_valence_edge_eV": 4.69, "share_on_the_guest": 0.61}, "lowest_empty_level": {"over_the_film's_valence_edge_eV": 5.55, "share_on_the_guest": 0.57}, "atoms_within_3.6_Å_of_the_guest_xyz": "O -0.14 2.66 -0.47; H 1.66 1.87 1.71; O -1.12 -1.08 -2.76; H 3.22 -0.01 -0.14; O -1.01 1.52 -2.67; H 1.65 -2.06 -2.04; H 0.13 2.22 2.53; H -3.03 -1.10 1.01; H 1.69 -2.83 0.93; H 0.56 -3.20 -1.27; C 1.01 2.67 2.07; Si -1.07 2.87 -1.79"}, "cell 4": {"from_its_crystal_eV": 2.62, "film's_bonds_changed": "none", "neighbours_Å": "none (the nearest is H at 2.87)", "guest's_Bader_charge_e": 0.09, "cell's_moment_μB": 1.0, "guest's_Hirshfeld_moment_μB": 0.75, "highest_filled_level": {"over_the_film's_valence_edge_eV": 4.32, "share_on_the_guest": 0.66}, "lowest_empty_level": {"over_the_film's_valence_edge_eV": 5.11, "share_on_the_guest": 0.6}, "atoms_within_3.6_Å_of_the_guest_xyz": "H 2.85 0.10 0.29; H 2.41 1.70 0.94; O 0.51 -1.45 2.75; H -0.10 1.58 2.84; H -1.39 -2.89 0.79; C 3.22 1.10 0.53; H 2.62 0.34 -2.38"}}}, "+1": {"mean_from_its_crystal_eV": {"r²SCAN": 1.4, "r²SCAN+rVV10": 1.26, "PBEsol": 1.35}, "mean_from_the_free_atom_eV": {"r²SCAN": -1.44, "r²SCAN+rVV10": -1.77, "PBEsol": -1.72, "HSE06": -1.56, "DD-PBE0": -1.8}, "r²SCAN_lowest_sites": {"cell 1": {"from_its_crystal_eV": 1.39, "charge_correction_in_that_eV": 0.51, "film's_bonds_changed": "none", "neighbours_Å": "O 2.35", "guest's_Bader_charge_e": 0.86, "cell's_moment_μB": 0, "lowest_empty_level": {"over_the_film's_valence_edge_eV": 4.3, "share_on_the_guest": 0.61}, "atoms_within_3.6_Å_of_the_guest_xyz": "O -1.48 -1.11 -1.44; O 0.97 -1.33 -1.97; H 1.91 0.62 1.85; H -0.08 1.67 2.31; O 2.62 0.43 -1.17; O -2.15 2.15 -0.40; Si -0.50 -1.65 -2.66; O 0.21 3.17 -0.47; O -3.34 -0.12 0.07; O 0.22 -1.58 2.97; Si -2.97 -1.48 -0.76; O 1.89 -2.57 1.20; Si 2.52 -0.82 -2.22; C 2.53 -0.05 2.44; H 0.85 1.80 -2.96"}, "cell 2": {"from_its_crystal_eV": 1.4, "charge_correction_in_that_eV": 0.5, "film's_bonds_changed": "none", "neighbours_Å": "O 2.27", "guest's_Bader_charge_e": 0.86, "cell's_moment_μB": 0, "lowest_empty_level": {"over_the_film's_valence_edge_eV": 3.98, "share_on_the_guest": 0.65}, "atoms_within_3.6_Å_of_the_guest_xyz": "O -0.25 -0.53 2.19; O -1.49 1.51 1.54; H 0.68 2.54 0.02; Si -1.46 0.44 2.77; O 2.66 -1.74 -0.06; H 1.10 2.46 1.76; O -2.92 1.23 -0.59; O 0.90 -2.73 1.61; C 1.32 2.95 0.81; H 3.08 0.33 1.47; Si 0.51 -1.83 2.89; Si -2.72 2.19 0.70"}, "cell 3": {"from_its_crystal_eV": 1.45, "charge_correction_in_that_eV": 0.51, "film's_bonds_changed": "none", "neighbours_Å": "none (the nearest is O at 2.49)", "guest's_Bader_charge_e": 0.86, "cell's_moment_μB": 0, "lowest_empty_level": {"over_the_film's_valence_edge_eV": 4.48, "share_on_the_guest": 0.58}, "atoms_within_3.6_Å_of_the_guest_xyz": "O 0.36 -1.42 2.01; O -1.10 0.61 2.25; H 0.33 1.12 -2.50; O 2.27 1.73 0.02; O 0.09 2.98 -0.33; O -2.56 0.25 -1.60; Si -0.20 -0.41 3.15; O 0.75 -3.11 0.13; H -2.91 -0.94 1.29; H 2.91 -1.12 1.16; O 2.83 -0.04 -1.77; O -2.20 2.46 0.83; C -0.45 1.11 -3.27; H -2.67 -2.24 0.11; Si 3.44 0.69 -0.43; Si 0.52 -3.05 1.74"}, "cell 4": {"from_its_crystal_eV": 1.37, "charge_correction_in_that_eV": 0.5, "film's_bonds_changed": "none", "neighbours_Å": "O 2.42", "guest's_Bader_charge_e": 0.87, "cell's_moment_μB": 0, "lowest_empty_level": {"over_the_film's_valence_edge_eV": 3.99, "share_on_the_guest": 0.58}, "atoms_within_3.6_Å_of_the_guest_xyz": "O 0.36 -0.43 -2.35; O -1.31 2.44 0.38; O -1.25 -2.14 -1.30; O 1.74 1.38 1.85; H -2.90 -0.16 0.89; H 2.83 -1.27 0.61; O -1.02 -2.78 1.18; Si -0.57 -1.77 -2.74; O 0.69 3.12 -1.06; H -3.42 0.46 -0.69; C -3.47 0.63 0.38"}}}, "+2": {"mean_from_its_crystal_eV": {"r²SCAN": 4.87, "r²SCAN+rVV10": 4.63, "PBEsol": 4.7}, "mean_from_the_free_atom_eV": {"r²SCAN": 2.03, "r²SCAN+rVV10": 1.6, "PBEsol": 1.63, "HSE06": 1.79, "DD-PBE0": 1.16}, "r²SCAN_lowest_sites": {"cell 1": {"from_its_crystal_eV": 4.82, "charge_correction_in_that_eV": 2.02, "film's_bonds_changed": "none", "neighbours_Å": "O 2.07, O 2.07, O 2.12, O 2.13", "guest's_Bader_charge_e": 1.41, "cell's_moment_μB": 1.0, "guest's_Hirshfeld_moment_μB": 0.55, "highest_filled_level": {"over_the_film's_valence_edge_eV": -0.85, "share_on_the_guest": 0.45}, "lowest_empty_level": {"over_the_film's_valence_edge_eV": 0.66, "share_on_the_guest": 0.5}, "atoms_within_3.6_Å_of_the_guest_xyz": "O -1.73 -0.21 1.11; O 0.21 -1.71 -1.16; O -0.67 0.42 -1.96; O 0.52 -0.81 1.90; H 0.75 2.23 0.88; Si -0.95 -0.45 2.60; Si -0.10 -0.99 -2.67; H 2.33 2.13 0.06; Si 1.76 -1.96 1.83; C 1.78 2.61 0.87; O 2.92 -1.21 1.00; Si -0.93 1.97 -2.55; O 1.10 -3.11 0.88; Si 0.91 -3.23 -0.72; Si -3.36 0.31 0.89; O -0.91 1.00 3.25"}, "cell 2": {"from_its_crystal_eV": 4.85, "charge_correction_in_that_eV": 2.01, "film's_bonds_changed": "none", "neighbours_Å": "O 2.04, O 2.09, O 2.21, O 2.24", "guest's_Bader_charge_e": 1.42, "cell's_moment_μB": 1.0, "guest's_Hirshfeld_moment_μB": 0.53, "highest_filled_level": {"over_the_film's_valence_edge_eV": -0.77, "share_on_the_guest": 0.47}, "lowest_empty_level": {"over_the_film's_valence_edge_eV": 0.65, "share_on_the_guest": 0.52}, "atoms_within_3.6_Å_of_the_guest_xyz": "O -1.90 0.72 -0.21; O 1.39 0.86 -1.31; O -0.30 -0.72 -2.06; O -0.35 1.66 1.47; O -0.82 -1.30 2.04; Si -2.01 1.56 1.25; O 2.70 0.51 0.86; Si 1.04 0.01 -2.70; O 0.91 -2.80 0.80; Si 2.85 1.29 -0.54; Si 0.56 -2.19 2.27; Si -1.37 -2.01 -2.21; O 1.74 -1.15 2.66; Si -3.24 0.04 -1.01; O -0.82 -3.11 -1.16; O -2.74 -1.35 -1.64; O -2.66 0.54 2.30; Si 2.59 0.20 2.46"}, "cell 3": {"from_its_crystal_eV": 5.05, "charge_correction_in_that_eV": 2.01, "film's_bonds_changed": "none", "neighbours_Å": "O 1.96, O 2.00, O 2.04", "guest's_Bader_charge_e": 1.39, "cell's_moment_μB": 1.0, "guest's_Hirshfeld_moment_μB": 0.6, "highest_filled_level": {"over_the_film's_valence_edge_eV": -1.49, "share_on_the_guest": 0.52}, "lowest_empty_level": {"over_the_film's_valence_edge_eV": 0.26, "share_on_the_guest": 0.56}, "atoms_within_3.6_Å_of_the_guest_xyz": "O -0.69 0.25 -1.82; O 0.79 1.84 0.12; O -1.65 -0.02 1.19; O -0.03 1.44 2.51; Si 0.67 0.17 -2.89; Si 1.25 2.08 1.76; O 1.25 -1.27 -2.46; O 1.63 1.32 -2.27; Si -1.25 0.43 2.81; Si -2.85 -1.13 0.63; O -2.97 -0.66 -0.91; H 2.65 0.09 1.78; Si -2.38 0.23 -2.13; O 0.21 -2.63 1.86; Si 1.43 2.60 -1.30; O -2.17 -2.57 0.74"}, "cell 4": {"from_its_crystal_eV": 4.74, "charge_correction_in_that_eV": 1.95, "film's_bonds_changed": "none", "neighbours_Å": "O 1.99, O 2.05, O 2.06", "guest's_Bader_charge_e": 1.41, "cell's_moment_μB": 1.0, "guest's_Hirshfeld_moment_μB": 0.59, "highest_filled_level": {"over_the_film's_valence_edge_eV": -1.21, "share_on_the_guest": 0.52}, "lowest_empty_level": {"over_the_film's_valence_edge_eV": 0.46, "share_on_the_guest": 0.55}, "atoms_within_3.6_Å_of_the_guest_xyz": "O 0.13 0.24 1.97; O 1.93 -0.68 -0.15; O -1.41 -1.49 -0.10; O 1.69 1.79 -0.53; O -2.71 0.49 0.89; O 0.64 -2.82 -0.76; Si 2.90 0.75 -0.19; O 0.14 2.81 1.23; Si -0.20 1.87 2.48; Si 2.04 -2.09 -1.09; Si -0.94 -2.79 -1.12; Si -2.97 -1.05 0.47; Si 0.19 -1.04 3.13; Si 0.95 3.21 -0.13; H -0.98 2.88 -1.61; O 0.95 -2.29 2.48"}}}}, "run_times": ["the guest's starting places, by geometry alone, 4 runs: 11 to 14 s each on 4 vCPUs (AMD EPYC).", "relaxations with a learned potential, and not DFT, 24 runs (145 atoms): 6 to 38 s each on one shared H100.", "relaxations at each charge, in r²SCAN at the searches' cutoff, in our DFT code, 4 runs (145 atoms): 1,476 to 2,258 s each on 8 vCPUs (AMD EPYC, Intel Xeon).", "single points in r²SCAN, then r²SCAN+rVV10, then PBEsol, with the search for lower states, in our DFT code, 16 runs (144 to 145 atoms): 49 to 322 s each on 8 vCPUs (AMD EPYC, Intel Xeon).", "single points in HSE06, then DD-PBE0, with the search for lower states, in our DFT code, 16 runs (144 to 145 atoms): 14 to 40 s each on one H200.", "relaxations of the film with the guest taken out, in r²SCAN at the searches' cutoff, in our DFT code, 4 runs (144 atoms): 176 to 277 s each on 4 vCPUs (AMD EPYC, Intel Xeon).", "the free atom in r²SCAN, in our DFT code (1 atoms): 166 s on 8 vCPUs (AMD EPYC).", "the free atom in r²SCAN+rVV10, in our DFT code (1 atoms): 173 s on 8 vCPUs (AMD EPYC).", "the free atom in PBEsol, in our DFT code (1 atoms): 154 s on 8 vCPUs (AMD EPYC).", "the free atom in HSE06, in our DFT code (1 atoms): 164 s on 8 vCPUs (AMD EPYC).", "the free atom in DD-PBE0, in our DFT code (1 atoms): 155 s on 8 vCPUs (AMD EPYC).", "the guest's own crystal, relaxed in r²SCAN, in our DFT code (4 atoms): 36 s on 8 vCPUs (AMD EPYC).", "the guest's own crystal, relaxed in r²SCAN+rVV10, in our DFT code (4 atoms): 31 s on 8 vCPUs (AMD EPYC).", "the guest's own crystal, relaxed in PBEsol, in our DFT code (4 atoms): 22 s on 8 vCPUs (AMD EPYC)."]}